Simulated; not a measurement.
{"formula": "Tm2Cu2O5", "space_group": "Pna2_1", "property": "magnetic ground state among collinear orders", "method": {"name": "r²SCAN", "program": "our DFT code", "known_error": "On insulators without a U in our tests, it told rightly whether a magnet has a net moment or is an antiferromagnet in 124 of 135, missed measured ordered moments by 0.4 μB on average, and gave an order to 9 of 22 that really have none. Its competing phases and elements may have used any of our builds. Put on one zero, their energies agreed within 0.13 meV per atom in nine of ten, but about one magnetic run in fifty ended in another state."}, "notes": ["The moments are spins alone, and a site's is that within a sphere whose radius is about 0.4 of its atom's shortest bond.", "A label such as Cu1 counts that element's sites, in the structure's order.", "Tm is calculated as trivalent, with its 4f electrons held in the core, so their moment and levels are left out. Its PAW file is pslibrary's, regenerated with an added f projector that was set by agreement with VASP.", "Tm's empty 4f level may really lie below the conduction band, and narrow the gap."], "caution": "Some of these results are doubtful; see the notes after them.", "values": {"magnetic_order_without_4f_moments": "antiferromagnetic", "kind_of_order_is_decided_in_this_method": true, "net_moment_without_4f_moments_μB_per_formula_unit": 0.0, "site_moments_without_4f_moments_μB": {"Cu1": [0.64, -0.64], "Cu2": [0.64, -0.64], "O1": [0.16, -0.16], "O2": [0.07, -0.07], "O3": [0.18, -0.18], "O4": [0.08, -0.08], "O5": [0.16, -0.16]}, "list_of_orders": [{"order": "the ground state's order (spins opposed in none of the Cu1–Cu2 pairs at 2.83 Å, none of the Cu1–Cu1 pairs at 3.42 Å, none at 5.39 Å and all of the Cu1–Cu2 pairs at 5.66 Å)", "energy_meV_per_magnetic_atom": -0.9}, {"order": "parallel spins", "energy_meV_per_magnetic_atom": 0}, {"order": "spins opposed in none of the Cu1–Cu2 pairs at 2.83 Å, all of the Cu1–Cu1 pairs at 3.42 Å, none at 5.39 Å and half of the Cu1–Cu2 pairs at 5.66 Å", "energy_meV_per_magnetic_atom": 1.5}, {"order": "spins opposed in all of the Cu1–Cu2 pairs at 2.83 Å, none of the Cu1–Cu1 pairs at 3.42 Å, all at 5.39 Å and all of the Cu1–Cu2 pairs at 5.66 Å", "energy_meV_per_magnetic_atom": 8.2}]}, "structure": {"cell": {"a": 10.696, "b": 3.421, "c": 12.318}, "sites": [["Tm", "4a", 0.0426, 0.2193, 0], ["Tm", "4a", 0.2077, 0.2189, 0.3289], ["Cu", "4a", 0.0111, 0.3431, 0.7172], ["Cu", "4a", 0.2383, 0.1523, 0.6123], ["O", "4a", 0.0714, 0.2798, 0.5661], ["O", "4a", 0.0765, 0.725, 0.3568], ["O", "4a", 0.1248, 0.3272, 0.1645], ["O", "4a", 0.1738, 0.7205, 0.9727], ["O", "4a", 0.1779, 0.2149, 0.7638]], "relaxed_in": "r²SCAN", "starting_structure": "a measured one from the Crystallography Open Database"}, "ground_state": {"method": "r²SCAN", "program": "our DFT code", "energy_above_hull_meV_per_atom": 29}, "notes_on_the_results": {"notes": ["By their coarse meshes of k-points, the list's energies can be several meV off.", "Spins are parallel out to 5.39 Å, and opposed in all of the Cu1–Cu2 pairs at 5.66 Å and in all at 5.81 Å. The spins form (001) layers 1.3 to 4.9 Å apart, two up and two down.", "This is the lowest state found from 50 collinear starts. The list's distances and energies, per Cu, are from rougher runs with fewer k-points, on the structure relaxed from parallel spins. With the full k-points, and relaxed only where that promised a gain, this state lies 0.9 meV per Cu below parallel spins. Relaxing this order promised next to no gain, so its structure is the one to which the parallel start relaxed. The list leaves out further states, from +3.8 up.", "Without a U, the gap in r²SCAN of a compound with moments on an open d shell can be several times too narrow."]}}